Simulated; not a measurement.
{"formula": "PtCuAg", "space_group": "P3m1", "property": "optical response and colour of a metal", "method": {"name": "r²SCAN", "program": "dft", "known_error": "In our tests on 21 metals, its reflectance near 633 nm missed the measured one by 4 percentage points in the median, but by 19 to 28 in copper, TiN and AuAl₂, and in an earlier test by 38 in VN."}, "notes": ["The spectrum is that of independent particles, without local fields or spin–orbit coupling. The free electrons' damping isn't calculated, but taken as 0.1 eV. The transitions between bands are smeared by 0.1 eV, and their lifetimes, which would smooth peaks and dips, are left out.", "A reflectance is a flat surface's at normal incidence, and the colour is that of its mirror reflection in daylight. They and ε are means over polarisations. The film is free-standing and has that mean ε, and the sunlight is AM1.5G. The sphere is far smaller than the wavelength, and a value for a range is a mean over photon energy.", "r²SCAN puts the filled d bands of Cu and Ag too high, so any transitions from them begin too low, in a true metal by some tenths of an eV.", "The lowest plasmon is taken as the first energy at which ε₁ rises through zero with an ε₂ under 2, or under 5 if that zero is sharp."], "values": {"unscreened_plasma_energy_of_free_electrons_eV": 7.11, "least_unscreened_plasma_energy_over_polarisations_eV": 5.93, "polarisation_of_plasmon_and_onset": "across c", "lowest_plasmon_eV": null, "interband_onset_eV": null, "reflectance_percent": {"450 nm": 57, "550 nm": 63, "633 nm": 66, "650 nm": 67}, "permittivity_at_633_nm": {"ε1": -11, "ε2": 15}, "interband_ε2": {"0.5 eV": 40, "0.75 eV": 43, "1 eV": 39, "1.25 eV": 21, "1.5 eV": 17, "2 eV": 14, "3 eV": 9.3, "5 eV": 5.2}, "plasmonic_quality_−ε1/ε2_at_633_nm": 0.73, "colour_CIELAB": {"L*": 83, "a*": 1, "b*": 5, "C*": 5}, "sunlight_absorbed_by_an_opaque_piece_percent": 28, "daylight_through_a_10_nm_film_percent": 30, "width_of_hyperbolic_range_eV": 0.0, "absorption_of_a_small_sphere_in_water_um2_per_um3": {"400 to 700 nm": 21, "700 to 1350 nm": 3.5}, "mean_interband_ε2_from_800_to_2500_nm": 33}, "structure": {"cell": {"a": 2.76, "c": 6.679}, "sites": [["Pt", "1a", 0, 0, 0], ["Cu", "1b", "1/3", "2/3", 0.3127], ["Ag", "1c", "2/3", "1/3", 0.6371]], "relaxed_in": "r²SCAN", "starting_structure": "a calculated one from the Alexandria database"}, "ground_state": {"method": "r²SCAN", "program": "dft", "energy_above_hull_meV_per_atom": 71, "magnetic_order": "none"}, "notes_on_the_results": {"notes": ["The free electrons' plasma energy is 7.11 eV (7.6 across c and 5.9 along c). The plasmon is given for light polarised across c, where the crystal conducts best. That polarisation's ε₁ first rises through zero at 8.42 eV, but with an ε₂ of 2.8 that is too damped to count as a plasmon. With such a loss a zero counts only if its width is under a fifth of its energy, and this one's width is 6.27 eV. That polarisation has no plasmon up to 24 eV.", "Up to 8 eV, the mean ε₂ of the transitions between bands has a local peak of 52 at 0.8 eV. For light polarised across c, the ε₂ of the transitions between bands is already over 1 at 0.3 eV, the lowest energy that is looked at, so no onset is given.", "At 633 nm, depending on the polarisation, it reflects 66% across c and 68% along c, a contrast of 3 points by the unrounded values.", "The absorption of a small sphere of it in water has no strong, clear peak between 0.5 and 5 eV, but rises to 80 μm² per μm³ by 5 eV. The sphere's plasmon needs ε₁ near −3.5 and a small ε₂.", "From 7.02 eV to 8 eV, the highest that is looked at, ε₁ is negative for one polarisation and positive for another, and that is the widest of several such stretches. But to count as hyperbolic it has to be larger in size than ε₂ in both, and no such range is 0.05 eV wide. Within that stretch it comes nearest at 7.90 eV, where ε is −0.36 + 3.4i across c and 0.32 + 3.0i along c."]}, "run_times": {"this_property": ["r²SCAN single point with independent-particle optics (3 atoms, 1,701 k-points, 50 bands, k·p interpolation between the k-points): 44 s on 4 vCPUs (AMD EPYC)."]}}